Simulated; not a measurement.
{"formula": "Na3Tm2InSe6", "space_group": "C2/m", "property": "point defect", "of": {"defect": "Zr on Tm's site"}, "method": {"name": "HSE06 supercell at one k-point, with the atoms held where r²SCAN+rVV10 left them after a search in PBEsol, and corrected for its size", "program": "VASP 6.6.1, with our DFT code for the band gap and the permittivities, and pydefect 0.10.1 for the correction"}, "notes": ["Charges from +1 to −1 were calculated, in a supercell of 48 atoms whose images lie 10.8 Å apart. There, at one mean-value k-point, away from Γ, VASP relaxed ten defect structures with PBEsol, and then, with r²SCAN+rVV10, the best at each charge that the defect held. A relaxation stops, often at its first step in the second functional, once it is predicted to gain under 4 meV more in the first or 8 meV in the second, and that gain is counted. One that runs out of steps may have up to 50 meV left. The size correction (after Kumagai and Oba) uses a static permittivity of 9.2 to 16.6 by axis.", "VASP then ran HSE06 on four of the defect's structures and on the perfect cell, with the atoms held. Those are the states that were stable in r²SCAN or might become so, with any other spin that lay lowest in PBEsol but that neither of the two could hold, and the hybrid hasn't tested any other charge. The valence-band top is the perfect cell's highest level, moved by r²SCAN's step from its k-point to the true top, and the gap of 2.2 eV is HSE06's by our DFT code. The 4f electrons of Tm are held in the core, so any band edge, level or trapping that they would bring is left out.", "Where Zr has a partly filled d or f shell, its levels are less sure, since its structures and spins come from semilocal functionals, and a hybrid too can misplace such a shell.", "Only the nearest neighbours are listed, so longer bonds may be left out.", "The remaining notes are on the crystal's structure and ground state.", "Tm is calculated as trivalent, with its 4f electrons held in the core, so their moment and levels are left out. Its PAW file is pslibrary's, regenerated with an added f projector that was set by agreement with VASP.", "Tm's empty 4f level may really lie below the conduction band, and narrow the gap.", "The gap in r²SCAN+rVV10 is typically 20 to 30% too narrow, by our tests."], "values": {"host_band_gap_eV": 2.21, "stable_charges": [1, 0], "further_charges_may_be_stable": true, "transition_levels": [{"charges": "+1/0", "above_valence_band_eV": 1.81, "below_conduction_band_eV": 0.39}]}, "structure": {"cell": {"a": 6.973, "b": 12.076, "c": 7.272, "beta": 108.61}, "sites": [["Na", "2a", 0, 0, 0], ["Na", "4g", 0, 0.3342, 0], ["Tm", "4h", 0, 0.1667, 0.5], ["In", "2d", 0, 0.5, 0.5], ["Se", "4i", 0.247, 0, 0.7281], ["Se", "8j", 0.2409, 0.3353, 0.7289]], "relaxed_in": "r²SCAN+rVV10", "starting_structure": "a calculated one from the Alexandria database"}, "ground_state": {"method": "r²SCAN+rVV10", "program": "our DFT code", "energy_above_hull_meV_per_atom": 19, "magnetic_order_without_4f_moments": "none"}, "notes_on_the_results": {"notes": ["As the Fermi level rises through the gap, the defect's charge goes from +1 to 0. (+1/0) lies 1.81 eV above the valence-band top and 0.39 eV below the conduction-band bottom. No negative state was found to be stable in the gap (but no starting structure put a second electron into the first one's distortion).", "Counting from the valence-band top, the study from r²SCAN+rVV10's energies, in the same gap, has (+1/0) at 1.59 eV. That study's energy at a charge of 0 isn't plain r²SCAN's, whose self-interaction tends to spread a carrier. The trapped electron's energy is taken from its orbital, as calculated in the same structure without that carrier. Not all of that study's levels are settled.", "At a charge of +1, it has 6 Se at 2.70 to 2.74 Å, where Tm had 6 Se at 2.82 Å. At a charge of 0, with one unpaired electron and 65% of the atoms' spin on one Zr and one In, it has 6 Se at 2.71 to 2.75 Å, where Tm had 6 Se at 2.82 Å.", "With self-interaction taken out, the study in r²SCAN traps an electron 0.61 eV from the conduction-band bottom, at a charge of 0. Methods can differ by half an eV or more on such a carrier, even on one structure."], "on_the_method": {"known_error": "Twenty donors' levels were 0.13 eV from measured ones on average, but the eight deeper than 0.1 eV were 0.3 off and the worst 1.2."}}, "run_times": {"this_property": ["Our DFT code, r²SCAN single point, 2 runs (12 atoms): 21 s (32 k-points) and 47 s (135 k-points) on 4 vCPUs (Intel Xeon).", "Our DFT code, r²SCAN single point with band energies (12 atoms, 32 k-points, bands at 84 k-points): 12 s on 16 vCPUs (AMD EPYC).", "Our DFT code, r²SCAN single point with band energies, 3 runs (12 atoms): from 13 s (32 k-points, bands at 11 k-points) to 25 s (84 k-points, bands at 4 k-points) on 4 vCPUs (Intel Xeon), summing to 57 s.", "Our DFT code, HSE06 single point with band energies (12 atoms, 36 k-points, bands at 2 k-points): 97 s on 16 vCPUs (AMD EPYC).", "Our DFT code, r²SCAN DFPT Γ-point phonons, permittivity and Born charges with their ground state (12 atoms, 60 k-points, 320-point k-mesh for the field's response in a reduced basis): 15 min on 16 vCPUs (Intel Xeon).", "pydefect, finite-size charge corrections, 16 runs: 2 to 3 s each on 4 vCPUs (AMD EPYC), summing to 35 s.", "Its runs, timed or not, include those on the perfect crystal, and the semilocal search for the defect's structures."]}}